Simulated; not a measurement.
{"formula": "Cs3DyEr2Se6", "space_group": "C2/m", "property": "relaxed structure and formation energy", "method": {"name": "r²SCAN+rVV10", "program": "our DFT code"}, "notes": ["A learned potential took the relaxation's first steps, and DFT finished it. No distortion of lower symmetry was looked for, except any that an order of spins or orbitals brings, so the crystal may be unstable against one.", "The hull is built from a list of measured and predicted phases of these elements, in the same method. Most of those were relaxed by a learned potential and then loosely by DFT, which in a few left the potential's cell as it was.", "A label such as Cs1 counts that element's sites, in the structure's order.", "The formation energy is relative to bcc Cs, hcp Dy (taken without spin, though weak 5d moments would lower that metal by about 20 meV per atom in r²SCAN with 4f frozen), hcp Er (taken without spin, though weak 5d moments would lower that metal by about 20 meV per atom in r²SCAN with 4f frozen) and trigonal Se.", "Our list of phases has no other structure of this formula, so none was compared.", "Dy and Er are calculated as trivalent, with their 4f electrons held in the core, so those moments and levels are left out. Their PAW files are pslibrary's, regenerated with an added f projector that was set by agreement with VASP.", "Holding 4f in the core leaves false steps in formation energy from one lanthanide to the next. The energy above the hull mostly cancels these steps. A frozen 4f shell overstates the lanthanides' contraction. In our r²SCAN tests against measured cells, insulators' volumes were typically 2% too large with Pr or Nd and 1 to 2% too small with Dy to Tm, against 0.5% too large with Y, La or Lu.", "The gap in r²SCAN+rVV10 is usually too narrow, but the 4f levels that are left out, above all Pr's and Tb's, can really lie inside a wide gap, and make the real one narrower still."], "values": {"formation_energy_eV_per_atom": -2.036, "energy_above_hull_meV_per_atom": 1, "band_gap_eV": 2.09, "gap_is_direct": false, "least_direct_gap_eV": 2.54, "density_g_per_cm3": 6.04, "volume_Å3_per_atom": 31.38, "magnetic_order_without_4f_moments": "none", "dimensions_of_bonding": 3, "is_polar": false, "nearest_neighbours_Å": {"Er–Se": 2.86, "Dy–Se": 2.87, "Cs–Se": 3.55}, "neighbours": {"Cs1": "6 Se (2 at 3.55 and 4 at 3.56 Å)", "Cs2": "6 Se (2 at 3.55 and 4 at 3.56 Å)", "Dy": "6 Se (2 at 2.87 and 4 at 2.88 Å) [DySe₆ octahedron, angles 86 to 94°]", "Er": "6 Se at 2.86 Å [ErSe₆ octahedron, angles 86 to 94°]", "Se1": "2 Er at 2.86 Å, 1 Dy at 2.87 Å and 3 Cs (1 at 3.55 and 2 at 3.56 Å)", "Se2": "2 Er at 2.86 Å, 1 Dy at 2.88 Å and 3 Cs (1 at 3.55 and 2 at 3.56 Å)"}, "lowest_mixture_of_other_formulas": [{"formula": "CsErSe2", "space_group": "R-3m", "share_of_atoms": 0.667, "formation_energy_eV_per_atom": -2.033, "structure_is_by_analogy": true}, {"formula": "CsDySe2", "space_group": "P6_3/mmc", "share_of_atoms": 0.333, "formation_energy_eV_per_atom": -2.046, "structure_is_by_analogy": true}], "energy_above_that_mixture_meV_per_atom": 1}, "structure": {"cell": {"a": 7.235, "b": 12.535, "c": 8.649, "beta": 106.19}, "sites": [["Cs", "2a", 0, 0, 0], ["Cs", "4g", 0, 0.3339, 0], ["Dy", "2d", 0, 0.5, 0.5], ["Er", "4h", 0, 0.1667, 0.5], ["Se", "4i", 0.2263, 0, 0.6854], ["Se", "8j", 0.2297, 0.3323, 0.6856]], "relaxed_in": "r²SCAN+rVV10", "before_relaxation": {"source": "a calculated one from the Alexandria database", "space_group": "C2/m", "cell": {"a": 7.354, "b": 12.737, "c": 8.72, "beta": 106.33}, "sites": [["Cs", "2a", 0, 0, 0], ["Cs", "4g", 0, 0.3336, 0], ["Dy", "2d", 0, 0.5, 0.5], ["Er", "4h", 0, 0.1667, 0.5], ["Se", "4i", 0.2262, 0, 0.6844], ["Se", "8j", 0.2291, 0.3324, 0.6845]]}}, "notes_on_the_results": {"notes": ["Through its 6 Se, Dy shares edges with 6 Er. Through its 6 Se, Er shares edges with 3 Dy and 3 Er. That count leaves out Cs.", "No moments survive from a start with parallel spins.", "The band gap is indirect, from Γ to the zone-boundary point k = (0, 1, 0). The least direct gap lies at a point near k = (0.51, 0.3, −0.45). Here k is in the reciprocal axes of the conventional cell."], "on_the_method": {"known_error": "On compounds with a large volume per atom in our tests, it missed measured formation enthalpies by 0.06 eV per atom and volumes by 1.7% on average. Its competing phases and elements may have used any of our builds. Put on one zero, their energies agreed within 0.13 meV per atom in nine of ten, but about one magnetic run in fifty ended in another state."}}, "run_times": {"relaxation_and_ground_state": ["The learned potential PET-OMat, first guess at the structure, which DFT may not use (12 atoms): 13 s on 4 vCPUs (AMD EPYC).", "Our DFT code, r²SCAN+rVV10 single point (12 atoms, 24 k-points, spin-polarised): 27 s on 4 vCPUs (Intel Xeon).", "Our DFT code, r²SCAN+rVV10 single point (12 atoms, 100 k-points): 13 s on 16 vCPUs (Intel Xeon).", "Our DFT code, r²SCAN+rVV10 relaxation (12 atoms, 24 k-points, 5 steps): 19 s on 16 vCPUs (Intel Xeon).", "Our DFT code, r²SCAN+rVV10 single point with band energies, 3 runs (12 atoms, 30 k-points): from 11 s (bands at 52 k-points) to 21 s (bands at 68 k-points) on 16 vCPUs (Intel Xeon), summing to 53 s.", "Together these used 25 vCPU-minutes."]}}